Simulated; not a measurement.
{"material": "amorphous Al₅₇Bi₄₃ oxide", "family": "optical oxide films and glasses", "design": {"base": "Al", "second": "Bi", "second_percent": 43, "third": null, "third_percent": 0, "fourth": null, "fourth_percent": 0}, "nominal_atomic_percent": {"Al": 22.8, "Bi": 17.2, "O": 60.0}, "method": "One cell of this glass, which learned potentials quenched from the melt and DFT then relaxed. One cell's values scatter about the glass's. Springs kept the hot anions from pairing. So fast a quench leaves more disorder than a real glass has, and the composition may really crystallise or unmix. VASP then calculated the cells in r²SCAN+rVV10 at one k-point, without spin. A learned potential proposes how the ions follow a strain or a field, and directions in which it slides are pinned. That can leave one cell's modulus a fifth too high. The moduli are Voigt's averages, an upper bound. Neighbours are counted within 1.32 times the cation's usual distance to its three nearest anions, and their means are over the cations. The mean bond length averages each kind of bond's median. The formation energy is from the elements' crystals and molecules, with no correction. The electrons' responses are plain r²SCAN's. The spectrum is of independent electrons on a finer mesh, with the empty bands raised by HSE06's shift. Tauc's line is fitted where α is 30,000 to 200,000 per cm, and no gap is given where it ends well below the cells' lowest transitions. The index is at 633 nm, from ε∞ in a finite field, with that spectrum's dispersion.", "check_against_measurements": {"summary": "Against measurements on dense films and bulk glasses of oxides and oxynitrides, this method's mean error, and its root-mean-square error in a change, were: density 1% low and 5% (45 cases); Young's modulus 18% low and 21% (29 cases); index 1% high and 3% (34 cases); dielectric constant κ 3% low and 37% (76 cases); Tauc gap 13% low and 23% (31 cases, and 1 with no value). Over amorphous materials of all sorts, they were 1% high and 2% for 50 bond lengths, and 1% high and 13% for 53 coordination numbers. No formation energy or thermal conductivity was compared.", "properties": {"density": {"bar": "met", "least_change_taken_as_resolved": "12%"}, "Young's modulus": {"bar": "missed, with an error in a change of 21% (23% among films), against a bar of 11% and 64% for predicting no change", "least_change_taken_as_resolved": "26%"}, "refractive index": {"bar": "missed, with an error in a change of 4.1% among films, against a bar of 3.5% and 19% for predicting no change", "least_change_taken_as_resolved": "7%"}, "dielectric constant κ": {"bar": "missed, with an error in a change of 37% (45% among films), against a bar of 15% and 90% for predicting no change", "least_change_taken_as_resolved": "57%"}, "Tauc gap": {"bar": "missed, with an error in a change of 23%, against a bar of 9% and 39% for predicting no change", "least_change_taken_as_resolved": "26%"}, "mean bond length": {"bar": "missed, with an error in a change of 2.7% among films, against a bar of 2% and 22% for predicting no change", "least_change_taken_as_resolved": "4%"}, "mean coordination number": {"bar": "missed, with an error in a change of 13% (15% among films), against a bar of 10% and 69% for predicting no change", "least_change_taken_as_resolved": "17%"}}}, "atoms_in_the_cell": {"Al": 23, "Bi": 17, "O": 60}, "density_g_per_cm3": 6.096, "youngs_modulus_gpa": 82.875, "mean_coordination": 4.625, "mean_bond_length_angstrom": 2.03, "formation_energy_ev_per_atom": -2.416, "bulk_modulus_gpa": 68.621, "shear_modulus_gpa": 31.906, "electronic_dielectric_constant": 3.992, "hse06_gap_between_levels_at_gamma_ev": 4.169, "failures": [], "structure_from_the_learned_potential": {"cubic_cell_side_angstrom": 11.205, "positions_angstrom": {"Al": [[9.332, 5.75, 5.518], [3.586, 0.397, 2.003], [7.132, 1.075, 7.585], [10.882, 3.826, 1.628], [3.233, 5.749, 11.167], [3.487, 2.67, 4.149], [8.777, 9.533, 6.744], [7.208, 7.929, 4.626], [7.921, 1.075, 10.56], [6.675, 7.718, 7.732], [6.006, 9.89, 9.871], [2.554, 3.143, 1.37], [4.354, 7.315, 5.681], [4.989, 6.946, 2.818], [4.313, 5.678, 7.975], [4.6, 10.046, 7.199], [10.442, 0.279, 6.501], [2.356, 3.469, 6.941], [1.713, 0.321, 7.793], [8.626, 1.568, 2.236], [8.624, 2.578, 5.136], [6.893, 3.67, 9.464], [8.819, 6.011, 8.665]], "Bi": [[6.019, 4.192, 6.079], [2.824, 9.549, 10.247], [10.24, 9.193, 3.406], [10.115, 10.037, 9.544], [11.161, 7.082, 11.174], [8.367, 5.348, 2.643], [3.667, 1.702, 9.802], [10.435, 3.33, 9.499], [6.485, 9.51, 1.806], [0.303, 11.107, 1.165], [0.745, 1.49, 4.264], [1.303, 5.843, 3.958], [0.902, 6.635, 7.513], [2.789, 9.167, 3.681], [6.134, 6.538, 11.063], [5.729, 3.015, 1.658], [6.077, 0.467, 4.578]], "O": [[2.145, 3.072, 5.221], [2.995, 10.279, 7.871], [0.925, 7.922, 3.638], [11.059, 6.062, 5.626], [0.672, 10.609, 3.276], [5.914, 4.408, 8.257], [8.616, 6.871, 4.321], [6.519, 4.47, 2.949], [0.957, 2.676, 1.866], [4.186, 6.104, 9.693], [9.546, 8.729, 8.066], [5.623, 0.303, 7.106], [7.8, 1.653, 3.831], [7.389, 1.514, 0.979], [5.689, 9.108, 8.306], [11.037, 5.365, 2.502], [2.919, 1.082, 3.523], [5.585, 8.604, 10.99], [1.055, 0.354, 6.035], [7.458, 8.475, 6.317], [3.111, 6.741, 6.923], [5.506, 6.645, 7.016], [3.932, 4.259, 6.887], [4.419, 6.132, 1.274], [8.493, 5.809, 6.986], [7.518, 7.109, 9.134], [4.695, 11.025, 10.18], [10.06, 1.806, 5.707], [7.554, 10.624, 10.145], [8.521, 0.02, 7.272], [10.511, 6.176, 9.109], [9.384, 3.133, 2.187], [6.753, 7.203, 2.037], [7.397, 2.431, 6.437], [11.141, 0.071, 8.138], [6.186, 3.945, 11.036], [2.751, 4.094, 11.162], [9.973, 10.023, 5.563], [2.627, 10.257, 1.376], [8.509, 4.382, 9.412], [2.368, 1.978, 7.874], [0.667, 8.797, 9.861], [7.079, 1.911, 9.186], [3.468, 3.72, 2.758], [3.431, 7.039, 4.035], [2.002, 0.344, 9.868], [5.776, 6.927, 4.495], [8.853, 4.267, 4.678], [5.072, 2.444, 4.824], [4.418, 9.112, 5.713], [1.277, 4.6, 7.722], [1.972, 6.923, 0.127], [7.293, 9.486, 3.829], [10.787, 9.102, 1.186], [3.431, 1.685, 0.831], [9.623, 0.162, 2.233], [9.595, 1.584, 10.452], [4.668, 8.696, 2.536], [10.811, 4.382, 11.199], [5.251, 0.198, 2.549]]}}, "structure_relaxed_by_dft": {"cubic_cell_side_angstrom": 11.182, "positions_angstrom": {"Al": [[9.307, 5.747, 5.508], [3.587, 0.403, 1.995], [7.114, 1.08, 7.563], [10.86, 3.793, 1.623], [3.229, 5.749, 11.157], [3.477, 2.681, 4.143], [8.761, 9.509, 6.722], [7.196, 7.925, 4.6], [7.921, 1.064, 10.538], [6.662, 7.702, 7.706], [6.009, 9.85, 9.845], [2.541, 3.142, 1.343], [4.336, 7.303, 5.665], [4.991, 6.923, 2.813], [4.297, 5.67, 7.961], [4.584, 10.03, 7.189], [10.424, 0.28, 6.495], [2.353, 3.468, 6.937], [1.708, 0.319, 7.806], [8.601, 1.55, 2.234], [8.603, 2.577, 5.119], [6.855, 3.647, 9.455], [8.776, 5.981, 8.643]], "Bi": [[6.027, 4.218, 6.071], [2.832, 9.502, 10.253], [10.189, 9.212, 3.376], [10.096, 10.0, 9.535], [11.133, 7.072, 0.001], [8.359, 5.361, 2.627], [3.693, 1.69, 9.771], [10.432, 3.352, 9.458], [6.48, 9.493, 1.777], [0.32, 11.118, 1.132], [0.746, 1.484, 4.258], [1.325, 5.831, 3.985], [0.881, 6.643, 7.529], [2.763, 9.152, 3.66], [6.131, 6.495, 11.032], [5.712, 3.002, 1.701], [6.047, 0.452, 4.57]], "O": [[2.133, 3.084, 5.212], [2.988, 10.25, 7.879], [0.912, 7.907, 3.626], [11.028, 6.063, 5.646], [0.686, 10.6, 3.253], [5.885, 4.417, 8.262], [8.615, 6.877, 4.302], [6.479, 4.533, 2.956], [0.95, 2.614, 1.81], [4.177, 6.119, 9.683], [9.527, 8.688, 8.037], [5.597, 0.318, 7.093], [7.776, 1.642, 3.825], [7.372, 1.507, 0.972], [5.684, 9.092, 8.279], [11.043, 5.318, 2.512], [2.926, 1.086, 3.518], [5.574, 8.574, 10.965], [1.061, 0.347, 6.033], [7.442, 8.454, 6.293], [3.091, 6.722, 6.897], [5.488, 6.633, 6.998], [3.924, 4.256, 6.863], [4.429, 6.103, 1.274], [8.434, 5.779, 6.964], [7.491, 7.093, 9.117], [4.707, 10.986, 10.17], [10.04, 1.803, 5.692], [7.561, 10.578, 10.137], [8.496, 0.014, 7.255], [10.47, 6.128, 9.084], [9.363, 3.111, 2.186], [6.768, 7.216, 2.049], [7.392, 2.435, 6.429], [11.114, 0.075, 8.131], [6.129, 3.925, 11.021], [2.727, 4.096, 11.115], [9.961, 10.001, 5.547], [2.618, 10.256, 1.354], [8.47, 4.363, 9.402], [2.378, 1.972, 7.862], [0.683, 8.741, 9.816], [7.059, 1.893, 9.172], [3.438, 3.722, 2.74], [3.43, 7.006, 4.021], [1.995, 0.344, 9.86], [5.771, 6.918, 4.492], [8.834, 4.266, 4.662], [5.073, 2.454, 4.786], [4.402, 9.104, 5.699], [1.269, 4.582, 7.741], [1.985, 6.933, 0.193], [7.287, 9.494, 3.825], [10.765, 9.079, 1.146], [3.473, 1.708, 0.833], [9.591, 0.135, 2.23], [9.598, 1.559, 10.425], [4.657, 8.678, 2.523], [10.784, 4.396, 0.005], [5.254, 0.208, 2.525]]}}, "run_times": ["melt and quench on the learned potential PET-MAD-S 1.6, 6 runs (100 atoms): 4,340 to 6,805 s each on 4 vCPUs (AMD EPYC, Intel Xeon).", "r²SCAN+rVV10 relaxation in VASP, 6 runs (100 atoms): 264 to 499 s each on 16 vCPUs (AMD EPYC, Intel Xeon).", "r²SCAN response to a field in VASP, 3 runs (100 atoms): 899 to 1,320 s each on 16 vCPUs (AMD EPYC, Intel Xeon).", "r²SCAN response to a field in VASP (again, by damped steps, as the Born charges had missed their sum rule), 2 runs (100 atoms): 1,389 to 1,968 s each on 16 vCPUs (AMD EPYC, Intel Xeon).", "r²SCAN+rVV10 force constants in VASP (100 atoms): 558 s on 16 vCPUs (AMD EPYC).", "r²SCAN+rVV10 elastic constants in VASP, 6 runs (100 atoms): 569 to 1,208 s each on 16 vCPUs (AMD EPYC, Intel Xeon).", "HSE06 levels in VASP, 4 runs (100 atoms): 149 to 296 s each on 16 vCPUs (AMD EPYC).", "r²SCAN optical spectrum in VASP, 4 runs (100 atoms): 370 to 636 s each on 16 vCPUs (AMD EPYC, Intel Xeon).", "r²SCAN response to a field in VASP (again, by damped steps, as the Born charges had missed their sum rule), with no result: 3,013 s on 16 vCPUs (AMD EPYC).", "r²SCAN response to a field in VASP, with no result: 3,065 s on 16 vCPUs (AMD EPYC)."]}